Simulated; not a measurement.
{"formula": "Sn3N4", "space_group": "Fd-3m", "property": "Bader charges", "method": {"name": "r²SCAN, with Bader's analysis of the density", "program": "our DFT code", "known_error": "In our tests on over 100 crystals, our DFT code's and VASP's mean charges of an element differed by 0.01 e in the median, and by about 0.3 e at most, in perchlorates, where our DFT code's match a calculation with all the electrons."}, "notes": ["Sites are numbered by element in the order of the structure's list, and are given only where an element's atoms differ by 0.05 e or more.", "A Bader charge is not an oxidation state: in a salt it's usually smaller, and in an alloy it also counts how the atoms share the space.", "Our own script averages the atoms' charges, and gives any maximum of the density on a bond between two like atoms of a non-metal or metalloid to those atoms.", "The values leave out spin–orbit coupling."], "structure": {"origin_choice": 2, "cell": {"a": 9.037}, "sites": [["Sn", "8a", 0.125, 0.125, 0.125], ["Sn", "16d", 0.5, 0.5, 0.5], ["N", "32e", 0.259, 0.259, 0.259]], "relaxed_in": "r²SCAN", "starting_structure": "a calculated one from the Materials Project"}, "values": {"mean_charges_e": {"Sn": 2.16, "N": -1.62}, "charges_of_unlike_sites_e": {"Sn1": 2.05, "Sn2": 2.22}, "mean_basin_volumes_Å3": {"Sn": 12.2, "N": 13.9}}, "ground_state": {"method": "r²SCAN", "program": "our DFT code", "energy_above_hull_meV_per_atom": 89, "magnetic_order": "none"}, "notes_on_the_results": {"notes": ["The remaining notes are on the crystal's structure and ground state.", "At its size, the gap in r²SCAN is typically 20 to 40% too narrow, by our tests, and can be under half the real one."]}, "run_times": {"this_property": ["Our DFT code, r²SCAN single point with Bader charges (14 atoms, 6×6×6 k-mesh): 8 s on 4 vCPUs (AMD EPYC)."]}}